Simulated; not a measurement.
{"series": "on hydroxylated anatase TiO₂(001), with 4.7 terminal OH per nm²: H₂O replaces one Cl of grafted TiCl₄", "what_changes": "the number of ligands lost to the surface before", "about": "These values are gathered from the members' own records, and the series may have further members that aren't given here. A pair of members is compared in the methods that have both. The methods disagree on it if two put it in opposite orders, each by more than any stated margin, and it's otherwise too close to tell if one is within that margin. Signs are counted likewise. A percentage is null where the mean size is within the margin. Agreement between methods doesn't show that they're right.", "quantities": [{"quantity": "the barrier from the lowest earlier minimum on the surface to the saddle, in eV", "methods_and_checks": ["Plane-wave PAW DFT on slabs in the DFT code, with no zero-point terms. A learned potential proposed the structures, r²SCAN+rVV10 converged them, and any other method is a single point on those. This sort of step missed our check against measurements. Against 4 measured apparent activation energies, of silanes with silica's OH and of water with Al–CH₃, with zero-point terms added, r²SCAN+rVV10 was off by 0.27 eV on average (31% of their mean size), and too low in 2. On the same structures the error was 0.26 eV (30%) in HSE06-D3(BJ), 0.28 eV (33%) in rev-vdW-DF2, 0.48 eV (56%) in RPBE. Of 5 differences over 0.3 eV between those cases, r²SCAN+rVV10 had the right sign in 3, and was off by 0.45 eV (55%) on average. One reference was measured in supercritical CO₂, and one is our slope through two measured rates. No barrier of a metal precursor, or on a nitride, was checked. As a rough test of energies, one molecule's ligand exchanges in r²SCAN+rVV10 released this share of a whole cycle's measured heat, which includes the film's condensation: 72% for Al₂O₃. RPBE has no dispersion term, so can put a state that dispersion binds, as it does a large adsorbed molecule, far too high. The methods' agreement is therefore also counted without it."], "members": [{"member": "1", "note": "Its own record lists a doubt. It counts from the gas bound at another site.", "r²SCAN+rVV10": 0.94, "HSE06-D3(BJ)": 0.91, "rev-vdW-DF2": 0.8, "RPBE": 0.46, "ωB97M-V": 0.99}, {"member": "2", "r²SCAN+rVV10": 0.63, "HSE06-D3(BJ)": 0.59, "rev-vdW-DF2": 0.54, "RPBE": 0.41, "ωB97M-V": 0.71}], "agreement": {"margin": 0.03, "all methods but RPBE": {"on_each_member's_sign": {"agree": 2, "disagree": 0}, "on_each_pair's_order": {"agree": 1, "disagree": 0}}, "all methods": {"on_each_member's_sign": {"agree": 2, "disagree": 0}, "on_each_pair's_order": {"agree": 1, "disagree": 0}}, "HSE06-D3(BJ) against r²SCAN+rVV10": {"on_each_member's_sign": {"agree": 2, "disagree": 0}, "on_each_pair's_order": {"agree": 1, "disagree": 0}, "mean_difference": -0.035, "mean_absolute_difference_as_percent_of_the_mean_size": 4.5, "mean_absolute_difference_in_changes_between_members_as_percent_of_their_mean_size": 3.2}, "rev-vdW-DF2 against r²SCAN+rVV10": {"on_each_member's_sign": {"agree": 2, "disagree": 0}, "on_each_pair's_order": {"agree": 1, "disagree": 0}, "mean_difference": -0.115, "mean_absolute_difference_as_percent_of_the_mean_size": 14.6, "mean_absolute_difference_in_changes_between_members_as_percent_of_their_mean_size": 16.1}, "ωB97M-V against r²SCAN+rVV10": {"on_each_member's_sign": {"agree": 2, "disagree": 0}, "on_each_pair's_order": {"agree": 1, "disagree": 0}, "mean_difference": 0.065, "mean_absolute_difference_as_percent_of_the_mean_size": 8.3, "mean_absolute_difference_in_changes_between_members_as_percent_of_their_mean_size": 9.7}, "RPBE against r²SCAN+rVV10": {"on_each_member's_sign": {"agree": 2, "disagree": 0}, "on_each_pair's_order": {"agree": 1, "disagree": 0}, "mean_difference": -0.35, "mean_absolute_difference_as_percent_of_the_mean_size": 44.6, "mean_absolute_difference_in_changes_between_members_as_percent_of_their_mean_size": 83.9}}}, {"quantity": "the largest rise on the whole way from the reactants to the products, any desorption included, in eV", "methods_and_checks": ["Plane-wave PAW DFT on slabs in the DFT code, with no zero-point terms. A learned potential proposed the structures, r²SCAN+rVV10 converged them, and any other method is a single point on those. This sort of step missed our check against measurements. Against 4 measured apparent activation energies, of silanes with silica's OH and of water with Al–CH₃, with zero-point terms added, r²SCAN+rVV10 was off by 0.27 eV on average (31% of their mean size), and too low in 2. On the same structures the error was 0.26 eV (30%) in HSE06-D3(BJ), 0.28 eV (33%) in rev-vdW-DF2, 0.48 eV (56%) in RPBE. Of 5 differences over 0.3 eV between those cases, r²SCAN+rVV10 had the right sign in 3, and was off by 0.45 eV (55%) on average. One reference was measured in supercritical CO₂, and one is our slope through two measured rates. No barrier of a metal precursor, or on a nitride, was checked. As a rough test of energies, one molecule's ligand exchanges in r²SCAN+rVV10 released this share of a whole cycle's measured heat, which includes the film's condensation: 72% for Al₂O₃. RPBE has no dispersion term, so can put a state that dispersion binds, as it does a large adsorbed molecule, far too high. The methods' agreement is therefore also counted without it."], "members": [{"member": "1", "note": "Its own record lists a doubt. It counts from the gas bound at another site.", "r²SCAN+rVV10": 0.94, "HSE06-D3(BJ)": 0.91, "rev-vdW-DF2": 0.8, "RPBE": 0.46, "ωB97M-V": 0.99}, {"member": "2", "r²SCAN+rVV10": 0.96, "HSE06-D3(BJ)": 0.92, "rev-vdW-DF2": 0.84, "RPBE": 0.41, "ωB97M-V": 0.81}], "agreement": {"margin": 0.03, "all methods but RPBE": {"on_each_member's_sign": {"agree": 2, "disagree": 0}, "on_each_pair's_order": {"agree": 0, "disagree": 1}}, "all methods": {"on_each_member's_sign": {"agree": 2, "disagree": 0}, "on_each_pair's_order": {"agree": 0, "disagree": 1}}, "HSE06-D3(BJ) against r²SCAN+rVV10": {"on_each_member's_sign": {"agree": 2, "disagree": 0}, "on_each_pair's_order": {"agree": 0, "disagree": 0, "too_close_to_tell": 1}, "mean_difference": -0.035, "mean_absolute_difference_as_percent_of_the_mean_size": 3.7, "mean_absolute_difference_in_changes_between_members_as_percent_of_their_mean_size": null}, "rev-vdW-DF2 against r²SCAN+rVV10": {"on_each_member's_sign": {"agree": 2, "disagree": 0}, "on_each_pair's_order": {"agree": 0, "disagree": 0, "too_close_to_tell": 1}, "mean_difference": -0.13, "mean_absolute_difference_as_percent_of_the_mean_size": 13.7, "mean_absolute_difference_in_changes_between_members_as_percent_of_their_mean_size": null}, "ωB97M-V against r²SCAN+rVV10": {"on_each_member's_sign": {"agree": 2, "disagree": 0}, "on_each_pair's_order": {"agree": 0, "disagree": 0, "too_close_to_tell": 1}, "mean_difference": -0.05, "mean_absolute_difference_as_percent_of_the_mean_size": 10.5, "mean_absolute_difference_in_changes_between_members_as_percent_of_their_mean_size": null}, "RPBE against r²SCAN+rVV10": {"on_each_member's_sign": {"agree": 2, "disagree": 0}, "on_each_pair's_order": {"agree": 0, "disagree": 0, "too_close_to_tell": 1}, "mean_difference": -0.515, "mean_absolute_difference_as_percent_of_the_mean_size": 54.2, "mean_absolute_difference_in_changes_between_members_as_percent_of_their_mean_size": null}}}, {"quantity": "the saddle's energy from the gas, in eV", "methods_and_checks": ["Plane-wave PAW DFT on slabs in the DFT code, with no zero-point terms. A learned potential proposed the structures, r²SCAN+rVV10 converged them, and any other method is a single point on those. This sort of step missed our check against measurements. Against 4 measured apparent activation energies, of silanes with silica's OH and of water with Al–CH₃, with zero-point terms added, r²SCAN+rVV10 was off by 0.27 eV on average (31% of their mean size), and too low in 2. On the same structures the error was 0.26 eV (30%) in HSE06-D3(BJ), 0.28 eV (33%) in rev-vdW-DF2, 0.48 eV (56%) in RPBE. Of 5 differences over 0.3 eV between those cases, r²SCAN+rVV10 had the right sign in 3, and was off by 0.45 eV (55%) on average. One reference was measured in supercritical CO₂, and one is our slope through two measured rates. No barrier of a metal precursor, or on a nitride, was checked. As a rough test of energies, one molecule's ligand exchanges in r²SCAN+rVV10 released this share of a whole cycle's measured heat, which includes the film's condensation: 72% for Al₂O₃. RPBE has no dispersion term, so can put a state that dispersion binds, as it does a large adsorbed molecule, far too high. The methods' agreement is therefore also counted without it."], "members": [{"member": "1", "note": "Its own record lists a doubt.", "r²SCAN+rVV10": -0.07, "HSE06-D3(BJ)": -0.02, "rev-vdW-DF2": -0.03, "RPBE": 0.17, "ωB97M-V": 0.0}, {"member": "2", "r²SCAN+rVV10": -0.14, "HSE06-D3(BJ)": -0.07, "rev-vdW-DF2": -0.11, "RPBE": 0.23, "ωB97M-V": 0.08}], "agreement": {"margin": 0.03, "all methods but RPBE": {"on_each_member's_sign": {"agree": 0, "disagree": 1, "too_close_to_tell": 1}, "on_each_pair's_order": {"agree": 0, "disagree": 1}}, "all methods": {"on_each_member's_sign": {"agree": 0, "disagree": 2}, "on_each_pair's_order": {"agree": 0, "disagree": 1}}, "HSE06-D3(BJ) against r²SCAN+rVV10": {"on_each_member's_sign": {"agree": 1, "disagree": 0, "too_close_to_tell": 1}, "on_each_pair's_order": {"agree": 1, "disagree": 0}, "mean_difference": 0.06, "mean_absolute_difference_as_percent_of_the_mean_size": 57.1, "mean_absolute_difference_in_changes_between_members_as_percent_of_their_mean_size": 28.6}, "rev-vdW-DF2 against r²SCAN+rVV10": {"on_each_member's_sign": {"agree": 1, "disagree": 0, "too_close_to_tell": 1}, "on_each_pair's_order": {"agree": 1, "disagree": 0}, "mean_difference": 0.035, "mean_absolute_difference_as_percent_of_the_mean_size": 33.3, "mean_absolute_difference_in_changes_between_members_as_percent_of_their_mean_size": 14.3}, "ωB97M-V against r²SCAN+rVV10": {"on_each_member's_sign": {"agree": 0, "disagree": 1, "too_close_to_tell": 1}, "on_each_pair's_order": {"agree": 0, "disagree": 1}, "mean_difference": 0.145, "mean_absolute_difference_as_percent_of_the_mean_size": 138.1, "mean_absolute_difference_in_changes_between_members_as_percent_of_their_mean_size": 214.3}, "RPBE against r²SCAN+rVV10": {"on_each_member's_sign": {"agree": 0, "disagree": 2}, "on_each_pair's_order": {"agree": 0, "disagree": 1}, "mean_difference": 0.305, "mean_absolute_difference_as_percent_of_the_mean_size": 290.5, "mean_absolute_difference_in_changes_between_members_as_percent_of_their_mean_size": 185.7}}}, {"quantity": "the adsorption energy, in eV", "methods_and_checks": ["Plane-wave PAW DFT on slabs in the DFT code, with no zero-point terms. A learned potential proposed the structures, r²SCAN+rVV10 converged them, and any other method is a single point on those. This sort of step missed our check against measurements. Against 4 measured apparent activation energies, of silanes with silica's OH and of water with Al–CH₃, with zero-point terms added, r²SCAN+rVV10 was off by 0.27 eV on average (31% of their mean size), and too low in 2. On the same structures the error was 0.26 eV (30%) in HSE06-D3(BJ), 0.28 eV (33%) in rev-vdW-DF2, 0.48 eV (56%) in RPBE. Of 5 differences over 0.3 eV between those cases, r²SCAN+rVV10 had the right sign in 3, and was off by 0.45 eV (55%) on average. One reference was measured in supercritical CO₂, and one is our slope through two measured rates. No barrier of a metal precursor, or on a nitride, was checked. As a rough test of energies, one molecule's ligand exchanges in r²SCAN+rVV10 released this share of a whole cycle's measured heat, which includes the film's condensation: 72% for Al₂O₃. RPBE has no dispersion term, so can put a state that dispersion binds, as it does a large adsorbed molecule, far too high. The methods' agreement is therefore also counted without it."], "members": [{"member": "1", "note": "Its own record lists a doubt.", "r²SCAN+rVV10": -1.01, "HSE06-D3(BJ)": -0.93, "rev-vdW-DF2": -0.84, "RPBE": -0.3, "ωB97M-V": -0.99}, {"member": "2", "r²SCAN+rVV10": -0.77, "HSE06-D3(BJ)": -0.66, "rev-vdW-DF2": -0.65, "RPBE": -0.17, "ωB97M-V": -0.63}], "agreement": {"margin": 0.03, "all methods but RPBE": {"on_each_member's_sign": {"agree": 2, "disagree": 0}, "on_each_pair's_order": {"agree": 1, "disagree": 0}}, "all methods": {"on_each_member's_sign": {"agree": 2, "disagree": 0}, "on_each_pair's_order": {"agree": 1, "disagree": 0}}, "HSE06-D3(BJ) against r²SCAN+rVV10": {"on_each_member's_sign": {"agree": 2, "disagree": 0}, "on_each_pair's_order": {"agree": 1, "disagree": 0}, "mean_difference": 0.095, "mean_absolute_difference_as_percent_of_the_mean_size": 10.7, "mean_absolute_difference_in_changes_between_members_as_percent_of_their_mean_size": 12.5}, "rev-vdW-DF2 against r²SCAN+rVV10": {"on_each_member's_sign": {"agree": 2, "disagree": 0}, "on_each_pair's_order": {"agree": 1, "disagree": 0}, "mean_difference": 0.145, "mean_absolute_difference_as_percent_of_the_mean_size": 16.3, "mean_absolute_difference_in_changes_between_members_as_percent_of_their_mean_size": 20.8}, "ωB97M-V against r²SCAN+rVV10": {"on_each_member's_sign": {"agree": 2, "disagree": 0}, "on_each_pair's_order": {"agree": 1, "disagree": 0}, "mean_difference": 0.08, "mean_absolute_difference_as_percent_of_the_mean_size": 9.0, "mean_absolute_difference_in_changes_between_members_as_percent_of_their_mean_size": 50.0}, "RPBE against r²SCAN+rVV10": {"on_each_member's_sign": {"agree": 2, "disagree": 0}, "on_each_pair's_order": {"agree": 1, "disagree": 0}, "mean_difference": 0.655, "mean_absolute_difference_as_percent_of_the_mean_size": 73.6, "mean_absolute_difference_in_changes_between_members_as_percent_of_their_mean_size": 45.8}}}, {"quantity": "the reaction energy, in eV", "methods_and_checks": ["Plane-wave PAW DFT on slabs in the DFT code, with no zero-point terms. A learned potential proposed the structures, r²SCAN+rVV10 converged them, and any other method is a single point on those. This sort of step missed our check against measurements. Against 4 measured apparent activation energies, of silanes with silica's OH and of water with Al–CH₃, with zero-point terms added, r²SCAN+rVV10 was off by 0.27 eV on average (31% of their mean size), and too low in 2. On the same structures the error was 0.26 eV (30%) in HSE06-D3(BJ), 0.28 eV (33%) in rev-vdW-DF2, 0.48 eV (56%) in RPBE. Of 5 differences over 0.3 eV between those cases, r²SCAN+rVV10 had the right sign in 3, and was off by 0.45 eV (55%) on average. One reference was measured in supercritical CO₂, and one is our slope through two measured rates. No barrier of a metal precursor, or on a nitride, was checked. As a rough test of energies, one molecule's ligand exchanges in r²SCAN+rVV10 released this share of a whole cycle's measured heat, which includes the film's condensation: 72% for Al₂O₃. RPBE has no dispersion term, so can put a state that dispersion binds, as it does a large adsorbed molecule, far too high. The methods' agreement is therefore also counted without it."], "members": [{"member": "1", "note": "Its own record lists a doubt.", "r²SCAN+rVV10": -0.34, "HSE06-D3(BJ)": -0.33, "rev-vdW-DF2": -0.34, "RPBE": -0.34, "ωB97M-V": -0.43}, {"member": "2", "r²SCAN+rVV10": 0.19, "HSE06-D3(BJ)": 0.26, "rev-vdW-DF2": 0.19, "RPBE": 0.23, "ωB97M-V": 0.18}], "agreement": {"margin": 0.03, "all methods but RPBE": {"on_each_member's_sign": {"agree": 2, "disagree": 0}, "on_each_pair's_order": {"agree": 1, "disagree": 0}}, "all methods": {"on_each_member's_sign": {"agree": 2, "disagree": 0}, "on_each_pair's_order": {"agree": 1, "disagree": 0}}, "HSE06-D3(BJ) against r²SCAN+rVV10": {"on_each_member's_sign": {"agree": 2, "disagree": 0}, "on_each_pair's_order": {"agree": 1, "disagree": 0}, "mean_difference": 0.04, "mean_absolute_difference_as_percent_of_the_mean_size": 15.1, "mean_absolute_difference_in_changes_between_members_as_percent_of_their_mean_size": 11.3}, "rev-vdW-DF2 against r²SCAN+rVV10": {"on_each_member's_sign": {"agree": 2, "disagree": 0}, "on_each_pair's_order": {"agree": 1, "disagree": 0}, "mean_difference": 0.0, "mean_absolute_difference_as_percent_of_the_mean_size": 0.0, "mean_absolute_difference_in_changes_between_members_as_percent_of_their_mean_size": 0.0}, "ωB97M-V against r²SCAN+rVV10": {"on_each_member's_sign": {"agree": 2, "disagree": 0}, "on_each_pair's_order": {"agree": 1, "disagree": 0}, "mean_difference": -0.05, "mean_absolute_difference_as_percent_of_the_mean_size": 18.9, "mean_absolute_difference_in_changes_between_members_as_percent_of_their_mean_size": 15.1}, "RPBE against r²SCAN+rVV10": {"on_each_member's_sign": {"agree": 2, "disagree": 0}, "on_each_pair's_order": {"agree": 1, "disagree": 0}, "mean_difference": 0.02, "mean_absolute_difference_as_percent_of_the_mean_size": 7.5, "mean_absolute_difference_in_changes_between_members_as_percent_of_their_mean_size": 7.5}}}]}